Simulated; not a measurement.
{"formula": "FeInF6", "space_group": "R-3", "property": "band gap and magnetic moments under pressure", "method": {"name": "r²SCAN+U (U = 2.5 eV on Fe), from cells of slightly less and more volume with the shape and atoms relaxed, at 0 K", "program": "dft", "known_error": "In our tests of r²SCAN on nine mostly stiff crystals without moments, the gap's dE/d ln V was on average 1.0 eV from the measured one and its dE/dP 7 meV per GPa, though a soft crystal's error per GPa can be many times that, and those tests say nothing of a magnet's slopes."}, "notes": ["The remaining notes are on the crystal's structure and ground state.", "In our tests on five chlorides and bromides, the gap in r²SCAN with a U was up to 1.5 eV too narrow. We have tested no fluoride, whose gap may be several eV too narrow.", "r²SCAN+U can choose the wrong magnetic order, or give one to a crystal that really has none."], "caution": "Some of these results are doubtful; see the notes after them.", "values": {"gap_slope_with_pressure_meV_per_GPa": 16.4, "gap_slope_with_log_volume_eV": -0.3, "least_direct_gap_slope_with_log_volume_eV": -0.43, "log_moment_slope_with_log_volume": -0.01, "hydrostatic_bulk_modulus_GPa": 18.5}, "structure": {"cell": {"a": 5.188, "c": 14.01}, "sites": [["Fe", "3a", 0, 0, 0], ["In", "3b", 0, 0, 0.5], ["F", "18f", 0.0138, 0.3813, 0.747]], "relaxed_in": "r²SCAN+U (U = 2.5 eV on Fe)", "starting_structure": "a calculated one, made by putting other elements into a structure from the Materials Project or the Crystallography Open Database and relaxing it with the learned potential PET-OMat"}, "ground_state": {"method": "r²SCAN+U", "program": "dft", "energy_above_hull_meV_per_atom": 7, "band_gap_eV": 3.85, "magnetic_order": "antiferromagnetic"}, "notes_on_the_results": {"notes": ["With 2% less and more volume (steps of 0.02 in ln V), and the shape and atoms relaxed, in the same magnetic order, the pressure changes by +0.40 and −0.34 GPa, which is a bulk modulus of 18.5 GPa. Each 1% of volume changes a by 0.54% and c by −0.09%.", "The r²SCAN+U gap changes by +6 meV when squeezed and by −6 meV when stretched, so dE/d ln V is −0.30 eV and dE/dP is 16.4 meV per GPa.", "The least direct gap changes by +8 meV when squeezed and by −9 meV when stretched, so its dE/d ln V is −0.43 eV and its dE/dP is 23.0 meV per GPa.", "The integral of the spin density's size, which is 0.63 μB per atom, changes by +0.02% when squeezed and by −0.02% when stretched, so d ln m/d ln V is −0.01.", "A slope of under 1 eV in the volume is within the method's error, so even its sign is unsure."]}, "run_times": {"this_property": ["r²SCAN+U relaxation in a fixed cell, 9 runs (16 atoms, 168 k-points, spin-polarised): from 20 s (3 steps) to 69 s (4 steps) on 16 vCPUs (AMD EPYC), summing to 4.8 min.", "r²SCAN+U single point with band energies, 3 runs (16 atoms, 168 k-points, bands at 96 k-points, spin-polarised): 16 to 41 s each on 16 vCPUs (AMD EPYC), summing to 77 s.", "Together these used 98 vCPU-minutes."]}}